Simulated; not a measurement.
{"formula": "Zn2SiO4", "space_group": "R-3", "property": "dielectric response", "method": {"name": "r²SCAN perturbation theory, at 0 K", "program": "dft", "known_error": "In our tests against measurements, in r²SCAN, electronic permittivities of main-group and closed-shell compounds were typically 4% too high (65 crystals), and static ones under 20 were 4% off (85, mostly measured at room temperature)."}, "notes": ["The indices and the reflectance, at normal incidence, hold well below the gap and above the vibrations, and the polarisability is by Clausius and Mossotti's relation. A single permittivity is a mean over directions, and the single index and the reflectance follow from the mean electronic permittivity. The principal indices are listed lowest first, and the birefringence is their spread.", "Tensors have x along a and y in the plane of a and b, and a Born tensor is that of the atom at its site's listed position, with a row for each direction of the field. An element's sites are numbered in the structure's order.", "The listed frequencies are harmonic, at Γ and transverse, with each degenerate set given once. Stability away from Γ wasn't calculated.", "The remaining notes are on the crystal's structure and ground state.", "The gap in r²SCAN is typically 20 to 30% too narrow, by our tests."], "values": {"static_permittivity": 6.87, "electronic_permittivity": 2.97, "ionic_permittivity": 3.9, "refractive_index": 1.72, "principal_refractive_indices": [1.714, 1.714, 1.745], "birefringence": 0.03, "reflectance_below_the_gap": 0.071, "electronic_polarisability_Å3_per_formula_unit": 8.23, "static_permittivity_tensor": [[6.72, 0, 0], [0, 6.72, 0], [0, 0, 7.17]], "electronic_permittivity_tensor": [[2.94, 0, 0], [0, 2.94, 0], [0, 0, 3.04]], "born_charges_e": [{"site": "Zn1", "mean": 2.1, "tensor": [[2.13, 0.06, 0.04], [0.04, 2.0, -0.06], [0.02, -0.05, 2.18]]}, {"site": "Zn2", "mean": 2.11, "tensor": [[2.0, 0.1, -0.02], [0.06, 2.16, 0.07], [0, 0.05, 2.17]]}, {"site": "Si", "mean": 3.14, "tensor": [[3.07, 0.04, -0.02], [0.12, 3.15, -0.01], [-0.02, -0.01, 3.19]]}, {"site": "O1", "mean": -1.82, "tensor": [[-2.01, 0.27, 0], [0.26, -2.23, 0.01], [0.03, 0.02, -1.2]]}, {"site": "O2", "mean": -1.84, "tensor": [[-2.11, 0.01, -0.31], [-0.02, -1.12, 0.01], [-0.31, 0.02, -2.28]]}, {"site": "O3", "mean": -1.85, "tensor": [[-2.14, 0.03, 0.34], [0.04, -1.12, 0.02], [0.34, 0, -2.28]]}, {"site": "O4", "mean": -1.85, "tensor": [[-2.62, 0.07, 0.01], [0.08, -1.14, -0.03], [-0.01, -0.02, -1.78]]}], "infrared_active_frequencies_cm-1": [75, 96, 111, 126, 137, 141, 148, 158, 182, 197, 210, 212, 225, 245, 250, 252, 257, 292, 375, 376, 388, 397, 456, 456, 478, 505, 571, 574, 581, 591, 599, 608, 867, 868, 891, 893, 912, 933, 955, 976], "permittivity_that_each_adds": [0.03, 0.0, 0.05, 0.0, 0.03, 0.4, 0.0, 0.4, 0.0, 0.03, 0.19, 0.08, 0.12, 0.01, 0.89, 0.0, 0.19, 0.0, 0.2, 0.04, 0.12, 0.01, 0.02, 0.0, 0.0, 0.0, 0.14, 0.2, 0.02, 0.04, 0.0, 0.06, 0.04, 0.05, 0.29, 0.02, 0.13, 0.03, 0.0, 0.02], "other_optical_frequencies_cm-1": [75, 78, 87, 99, 109, 113, 137, 141, 156, 161, 171, 188, 197, 212, 214, 233, 266, 267, 283, 295, 384, 386, 394, 399, 460, 478, 489, 494, 549, 556, 589, 592, 616, 623, 871, 871, 892, 902, 911, 912, 951, 959], "highest_polar_longitudinal_frequency_cm-1": 1005}, "measured": ["The measured static permittivity is 6.6, on a polycrystal (quoted by Kamutzki et al., arXiv:2104.06727, 2021).", "The measured refractive index is 1.719, for light polarised along c, for white light, by the immersion method, on grains (Swanson et al., NBS Circular 539, 1957).", "The measured refractive index is 1.691, for light polarised in the basal plane, for white light, by the immersion method, on grains (Swanson et al., NBS Circular 539, 1957).", "A static permittivity can change greatly with temperature where a phonon is soft.", "An index that is measured with visible or near-infrared light lies above its long-wavelength limit, and the more so the nearer the light is to the gap.", "Measured: refractive index 1.7 (willemite, at 589 nm).", "Measured: refractive index 1.691 (willemite, at 589 nm).", "Measured: refractive index 1.69 (willemite, at 589 nm).", "Measured: size of the birefringence 0.02 (rhombohedral).", "Measured: static permittivity 6.6 (polycrystal, millimetre-wave dielectric measurement).", "Measured: static permittivity 6.6 (willemite, ceramic, microwave frequency)."], "structure": {"cell": {"a": 13.944, "c": 9.288}, "sites": [["Zn", "18f", 0.0171, 0.2095, 0.0844], ["Zn", "18f", 0.0222, 0.2144, 0.4184], ["Si", "18f", 0.0155, 0.2114, 0.7504], ["O", "18f", 0.0035, 0.3219, 0.7488], ["O", "18f", 0.0771, 0.2058, 0.8965], ["O", "18f", 0.0821, 0.208, 0.6068], ["O", "18f", 0.1049, 0.2153, 0.2501]], "relaxed_in": "r²SCAN", "starting_structure": "a measured one from the Crystallography Open Database"}, "ground_state": {"method": "r²SCAN", "program": "dft", "energy_above_hull_meV_per_atom": 0, "magnetic_order": "none"}, "notes_on_the_results": {"notes": ["Of the 3.90 that the ions add to the mean permittivity, 0.89 comes from the vibration at 250 cm⁻¹ (kinetic energy 49% O and 45% Zn), 0.40 from that at 158 cm⁻¹ (47% O and 47% Zn) and 0.40 from that at 141 cm⁻¹ (68% O and 31% Zn). The polar vibrations' mean frequency, weighted by what each adds and taken over inverse squares, is 235 cm⁻¹. That leaves out those under 137 cm⁻¹, which together add only 0.09.", "The lowest optical vibration's kinetic energy is 69% Zn, 21% O and 10% Si, and the highest one's 60% O and 40% Si.", "The structure's symmetry forbids piezoelectricity."]}, "run_times": {"this_property": ["r²SCAN DFPT Γ-point phonons, permittivity and Born charges with their ground state (42 atoms, 3×3×3 k-mesh, 4×4×4 k-mesh for the field's response in a reduced basis): 49 min on 16 vCPUs (AMD EPYC)."]}}